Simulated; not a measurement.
{"formula": "Mg2VO2(BO3)", "space_group": "Pbam", "property": "a calculation that gave no result", "of": {"calculation": "magnetocrystalline anisotropy", "settings": {"functional": "r2SCAN", "self-consistent": false}}, "method": {"name": "magnetocrystalline anisotropy, for the crystal as relaxed in r²SCAN+U (U = 1 eV on V)", "program": "dft"}, "notes": ["The remaining notes are on the crystal's structure and ground state.", "In our tests on oxides, the gap in r²SCAN with a U missed measured ones by 0.5 eV on average, and was about as often too wide as too narrow.", "r²SCAN+U can choose the wrong magnetic order, or give one to a crystal that really has none."], "caution": "The crystal's structure or ground state is in some doubt; see the notes after the results.", "structure": {"cell": {"a": 9.271, "b": 12.313, "c": 2.992}, "sites": [["Mg", "2a", 0, 0, 0], ["Mg", "2d", 0, 0.5, 0.5], ["Mg", "4g", 0.0022, 0.2814, 0], ["V", "4h", 0.2397, 0.1154, 0.5], ["B", "4h", 0.2253, 0.8606, 0.5], ["O", "4g", 0.1081, 0.1424, 0], ["O", "4g", 0.117, 0.5772, 0], ["O", "4h", 0.1263, 0.3581, 0.5], ["O", "4h", 0.1487, 0.9573, 0.5], ["O", "4h", 0.1486, 0.7638, 0.5]], "relaxed_in": "r²SCAN+U (U = 1 eV on V)", "starting_structure": "a guess, made by putting other elements into another crystal's structure, and relaxing or resizing it with learned potentials"}, "ground_state": {"method": "r²SCAN+U", "program": "dft", "energy_above_hull_meV_per_atom": 0, "magnetic_order": "antiferromagnetic", "kind_of_order_is_decided_in_this_method": false}, "notes_on_the_results": {"notes": ["The anisotropy is not settled, since the spins' response to spin–orbit coupling comes out unstable. An unstable response may be the method's fault, or the calculated collinear order may be no minimum.", "The remaining notes are on the crystal's structure and ground state.", "The magnetic order is undecided, since the lowest states are too close to rank with confidence.", "The gap depends on the order: in r²SCAN+U and on the same k-points, another state, with a net moment of 1.0 μB per formula unit, has a gap that is 0.10 eV narrower."]}, "run_times": {"this_calculation": ["r²SCAN single point with force-theorem magnetic anisotropy, stopped by an error, 3 runs (36 atoms, 32 k-points, spin-polarised): 87 s to 4.6 min each on 16 vCPUs (AMD EPYC), summing to 7.8 min."]}}